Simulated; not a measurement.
{"formula": "LaYGa6", "space_group": "P-6m2", "property": "relaxed structure and formation energy", "method": {"name": "r²SCAN", "program": "dft", "known_error": "On alloys and other crystals with few anions or none in our tests, it missed measured formation enthalpies by 0.05 eV per atom and volumes by 1.5% on average. Its competing phases and elements may have used any of our builds. Put on one zero, their energies agreed within 0.13 meV per atom in nine of ten, but about one magnetic run in fifty ended in another state."}, "notes": ["A learned potential took the relaxation's first steps, and DFT finished it. No distortion of lower symmetry was looked for, except any that an order of spins or orbitals brings, so the crystal may be unstable against one.", "The hull is built from a list of measured and predicted phases of these elements, in the same method. Most of those were relaxed by a learned potential and then loosely by DFT, which in a few left the potential's cell as it was.", "In our tests the cohesive energies of 22 transition metals missed by 0.4 eV per atom on average, and a compound carries its elements' errors in proportion.", "The states at the Fermi level are averaged over about 0.1 eV.", "A label such as Ga1 counts that element's sites, in the structure's order.", "The formation energy is relative to double hcp La, hcp Y (ferromagnetic in r²SCAN, unlike the real metal; the moments lower that metal by about 40 meV per Y atom) and α-Ga."], "values": {"formation_energy_eV_per_atom": -0.605, "energy_above_hull_meV_per_atom": 35, "cohesive_energy_eV_per_atom": 3.74, "band_gap_eV": 0.0, "states_at_fermi_level_per_eV_per_atom": 0.29, "unenhanced_sommerfeld_coefficient_mJ_per_K2_per_mol_of_atoms": 0.68, "density_g_per_cm3": 6.56, "volume_Å3_per_atom": 20.44, "magnetic_order": "none", "dimensions_of_bonding": 3, "is_polar": false, "nearest_neighbours_Å": {"Ga–Ga": 2.69, "Y–Ga": 3.1, "La–Ga": 3.14}, "neighbours": {"La": "12 Ga (6 at 3.14 and 6 at 3.25 Å) [distorted anticuboctahedron]", "Y": "12 Ga (6 at 3.10 and 6 at 3.25 Å) [distorted anticuboctahedron]", "Ga1": "6 Ga (4 at 2.75 and 2 at 2.78 Å), 2 Y at 3.10 Å and 2 La at 3.25 Å", "Ga2": "6 Ga (2 at 2.69 and 4 at 2.75 Å), 2 La at 3.14 Å and 2 Y at 3.25 Å"}, "lowest_mixture_of_other_formulas": [{"formula": "YGa2", "space_group": "P6/mmm", "share_of_atoms": 0.375, "formation_energy_eV_per_atom": -0.773, "structure_is_from": "the Materials Project"}, {"formula": "LaGa3", "space_group": "C2/m", "share_of_atoms": 0.333, "formation_energy_eV_per_atom": -0.682, "structure_is_by_analogy": true}, {"formula": "LaGa6", "space_group": "C2/m", "share_of_atoms": 0.292, "formation_energy_eV_per_atom": -0.419, "structure_is_from": "our own calculations"}], "energy_above_that_mixture_meV_per_atom": 35}, "structure": {"cell": {"a": 6.477, "c": 4.5}, "sites": [["La", "1a", 0, 0, 0], ["Y", "1d", "1/3", "2/3", 0.5], ["Ga", "3j", 0.5236, 0.4764, 0], ["Ga", "3k", 0.8053, 0.1947, 0.5]], "relaxed_in": "r²SCAN", "before_relaxation": {"source": "a calculated one from the Open Quantum Materials Database", "space_group": "P-6m2", "cell": {"a": 6.455, "c": 4.568}, "sites": [["La", "1a", 0, 0, 0], ["Y", "1d", "1/3", "2/3", 0.5], ["Ga", "3j", 0.5202, 0.4798, 0], ["Ga", "3k", 0.8093, 0.1907, 0.5]]}}, "notes_on_the_results": {"notes": ["Learned potentials relaxed some other structures of this formula and put them higher, and DFT didn't calculate them. The nearest is in space group P4/mmm, and is estimated to lie about 100 meV per atom higher.", "The relaxed crystal is itself among the listed phases, one from OQMD.", "No moments survive from a start with parallel spins.", "Its electrons could fill whole bands, but these overlap the next by at least 1.51 eV."]}, "run_times": {"relaxation_and_ground_state": ["The learned potential PET-MAD, first guess at the structure, which DFT may not use (8 atoms): 13 s on 4 vCPUs (Intel Xeon).", "r²SCAN single point, 4 runs (8 atoms): from 8 s (288 k-points, light settings) to 17 s (704 k-points) on 4 vCPUs (AMD EPYC), summing to 51 s.", "r²SCAN relaxation (8 atoms, 288 k-points, 6 steps): 22 s on 4 vCPUs (AMD EPYC).", "r²SCAN relaxation (8 atoms, 704 k-points, 5 steps): 13 s on 16 vCPUs (AMD EPYC).", "r²SCAN single point with band energies (8 atoms, 324 k-points, bands at 130 k-points): 21 s on 4 vCPUs (AMD EPYC).", "Together these used 11 vCPU-minutes."]}}